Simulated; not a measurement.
{"formula": "TiMoC2", "space_group": "R-3m", "property": "surface energy and work function", "of": {"face": "(1 0 -1 4)", "termination": "TiMoC2, with TiMoC2 at 2.17 Å beneath it as cut"}, "method": {"name": "r²SCAN on a slab", "program": "dft", "known_error": "In our r²SCAN tests, work functions were 0.2 eV too low on average and up to 0.7 (37 faces of 16 crystals), and five elements' mean surface energies within 21% of measurement; compounds' are untested."}, "notes": ["The surface stress is rough: in our test on one face of a metal, it went from 0.8 to 1.9 N/m with the mesh and the thickness.", "The slab is bare and stoichiometric. A learned potential (PET-OMat) chose its cut and starting positions, from which r²SCAN relaxed it. A reconstruction may have been missed, and no other thickness was tried."], "values": {"surface_energy_J_per_m2": 1.43, "work_function_eV": 3.88, "tensile_surface_stress_averaged_over_directions_N_per_m": 3.2, "outer_atoms_move_out_from_slab_middle_A": {"C": 0.04, "Mo": -0.18, "Ti": -0.09}}, "structure": {"cell": {"a": 3.052, "c": 15.125}, "sites": [["Ti", "3a", 0, 0, 0], ["Mo", "3b", 0, 0, 0.5], ["C", "6c", 0, 0, 0.2511]], "relaxed_in": "r²SCAN", "starting_structure": "a calculated one from the Materials Project", "slab": {"atoms": 28, "thickness_A": 15.2, "surface_cell": {"a": 3.05, "b": 6.15, "gamma": 90.0}}}, "ground_state": {"method": "r²SCAN", "program": "dft", "energy_above_hull_meV_per_atom": 109, "magnetic_order": "none"}, "notes_on_the_results": {"notes": ["The cut breaks 21.3 Ti–Mo (3.08 Å), 10.7 Mo–C (2.18 Å), 10.7 Mo–Mo (3.05 Å), 10.7 Ti–C (2.16 Å) and 10.7 Ti–Ti (3.05 Å) bonds per nm², for the two new faces together.", "The remaining notes are on the crystal's structure and ground state.", "The crystal lies 109 meV per atom above another structure of this formula, one from our own calculations in space group P6_3/mmc."]}, "run_times": {"this_property": ["The learned potential PET-OMat, first guess at the structure, which DFT may not use (4 atoms): 8 s on 4 vCPUs (Intel Xeon).", "The learned potential PET-OMat, screening and relaxations of candidate slabs, 3 runs (at most 112 atoms): from 25 s (1 face) to 75 s (12 faces) on 16 vCPUs (AMD EPYC), summing to 2.5 min.", "r²SCAN relaxation in a fixed cell (28 atoms, 72 k-points, cell with vacuum, 6 steps): 4 s on one H100 GPU.", "r²SCAN single point (28 atoms, 162 k-points, cell with vacuum): 3 s on one H100 GPU.", "r²SCAN single point (4 atoms, 4,860 k-points): 29 s on 4 vCPUs (Intel Xeon 6975P-C).", "r²SCAN relaxation in a fixed cell, 4 runs (cell with vacuum): from 24 s (24 atoms, 84 k-points, 5 steps) to 2.6 min (24 atoms, 84 k-points, 6 steps) on 16 vCPUs, summing to 6.3 min.", "r²SCAN single point, 6 runs: from 16 s (24 atoms, 198 k-points, cell with vacuum) to 2.3 min (48 atoms, 99 k-points, cell with vacuum) on 16 vCPUs, summing to 5.5 min.", "r²SCAN single point (4 atoms, 4,950 k-points): 42 s on 4 vCPUs (Intel Xeon).", "Together these used 3.9 vCPU-hours and 7 s of an H100.", "These runs were for 5 cuts of its faces together."]}}